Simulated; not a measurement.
{"formula": "LaRu2Sb2", "space_group": "I4/mmm", "property": "plasma frequency and Fermi velocity", "method": {"name": "r²SCAN", "program": "The DFT code and BoltzTraP2 26.3.1", "known_error": "In our tests on 28 metals, its plasma frequencies missed the measured ones by 13% in the median and were mostly too high, most of all in the magnets Fe and FeSn, at 1.7 and 2.6 times the measured."}, "notes": ["BoltzTraP2 interpolated the bands from 180 irreducible k-points. The sums over the Fermi surface are at 300 K, without spin–orbit coupling. The plasma frequency is Drude's, unscreened. All electrons are taken to have one mean free path λ, which isn't calculated. Correlations that make electrons heavier are left out."], "structure": {"cell": {"a": 4.447, "c": 11.14}, "sites": [["La", "2a", 0, 0, 0], ["Ru", "4d", 0, 0.5, 0.25], ["Sb", "4e", 0, 0, 0.3668]], "relaxed_in": "r²SCAN", "starting_structure": "a calculated one from the Alexandria database"}, "values": {"plasma_frequency_eV": 3.54, "rms_fermi_velocity_1e5_m_per_s": 4.92, "resistivity_times_mean_free_path_1e-16_ohm_m2": 20.8, "lowest_plasma_frequency_eV": 2.71, "highest_plasma_frequency_eV": 4.79, "resistivity_times_mean_free_path_along_best_axis_1e-16_ohm_m2": 12.2, "resistivity_times_mean_free_path_along_worst_axis_1e-16_ohm_m2": 32.4}, "ground_state": {"method": "r²SCAN", "program": "dft", "energy_above_hull_meV_per_atom": 102, "magnetic_order": "none"}, "notes_on_the_results": {"notes": ["The plasma frequency is 2.71 eV in the ab plane and 4.79 along c, with a root mean square of 3.54. On their own k-mesh, these sums have 0.44 states per eV and atom at the Fermi level.", "The resistivity times λ is 32.4 × 10⁻¹⁶ Ω m² in the ab plane and 12.2 along c, with a harmonic mean of 20.8."]}, "run_times": {"this_property": ["r²SCAN single point with band energies, 3 runs (5 atoms, 400 k-points): from 8 s (bands at 89 k-points) to 32 s (bands at 180 k-points) on 4 vCPUs, summing to 55 s.", "BoltzTraP2, band interpolation and Boltzmann transport, 2 runs (5 atoms, 5 bands): 3 s (89 irreducible k-points) and 3 s (180 irreducible k-points) on 4 vCPUs (AMD EPYC).", "Together these used 4.1 vCPU-minutes."]}}